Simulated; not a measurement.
{"formula": "Y5AgAu2", "space_group": "I4/mcm", "property": "electric field gradients and quadrupole couplings", "method": {"name": "r²SCAN", "program": "dft", "known_error": "These runs use the DFT code's usual PAW data, as the ground state did."}, "notes": ["The gradients are for atoms at rest. Vzz is the tensor's principal value of largest size. A coupling is the size of eQVzz/h, for the isotope's tabulated quadrupole moment Q (Stone, IAEA, INDC(NDS)-0833, 2021). A site's number counts its element's sites in the structure's order.", "Spin–orbit coupling is left out, which can move the gradients at and beside Au. In our tests it moved some heavy elements' by next to nothing, and Bi's in Bi₂Se₃ by over half.", "The gradients are those of the magnetic state, whose order, uneven filling of the orbitals or slight distortion can give a site a gradient or an asymmetry that the structure's symmetry forbids. Where it makes a site's atoms differ, the largest is given. An NQR line leaves out the hyperfine field of that order, which would split it."], "caution": "Some of these results are doubtful; see the notes after them.", "values": {"sites": {"Y1": {"Vzz_1e21_V_per_m2": 8.54, "asymmetry": 0.0}, "Y2": {"Vzz_1e21_V_per_m2": 4.03, "asymmetry": 0.01}, "Ag": {"Vzz_1e21_V_per_m2": 5.02, "asymmetry": 0.0}, "Au": {"Vzz_1e21_V_per_m2": 21.4, "asymmetry": 0.41, "Vzz_axis": "along c", "isotope": "197Au", "quadrupole_coupling_size_MHz": 284, "highest_NQR_line_MHz": 146}}}, "structure": {"cell": {"a": 8.112, "c": 12.763}, "sites": [["Y", "4c", 0, 0, 0], ["Y", "16l", 0.1595, 0.6595, 0.1417], ["Ag", "4a", 0, 0, 0.25], ["Au", "8h", 0.3652, 0.8652, 0]], "relaxed_in": "r²SCAN", "starting_structure": "a calculated one from the Alexandria database"}, "ground_state": {"method": "r²SCAN", "program": "dft", "energy_above_hull_meV_per_atom": 65, "magnetic_order": "ferromagnetic"}, "notes_on_the_results": {"notes": ["By Löwdin's projections in the DFT code, Au's d orbitals hold 9.51 electrons, and dxy + dx²−y² − (dxz + dyz)/2 − dz² is −0.03, with z along the axis of Vzz. These counts move charge from anions to cations, so they compare only between sites with like neighbours, and to about 0.03 electron. A positive imbalance makes Vzz more positive, but uneven p orbitals, which aren't counted, often outweigh it.", "The gradient at Au is less sure than the known error says. Those of linear gold(I) were 11 to 38% too small, and those of square-planar gold(III) up to 1.9 mm/s off, most of all where the measured one is near zero.", "At Y1, Y2 and Ag, a coarser mesh of k-points may change the gradient by up to a quarter, or by 0.04 × 10²¹ V/m² where it is small.", "The remaining notes are on the crystal's structure and ground state.", "DFT often gives a metal weak moments that the real one lacks, so this one's may not be real."]}, "run_times": {"this_property": ["r²SCAN single point with electric field gradients (16 atoms, 8×8×8 k-mesh, spin-polarised): 8.0 min on 16 vCPUs (Intel Xeon).", "r²SCAN single point with electric field gradients on a coarser k-mesh as a check (16 atoms, 6×6×6 k-mesh, spin-polarised): 3.1 min on 4 vCPUs (Intel Xeon).", "r²SCAN single point (16 atoms, 6×6×6 k-mesh, spin-polarised): 74 s on 16 vCPUs (Intel Xeon).", "Together these used 2.7 vCPU-hours."]}}